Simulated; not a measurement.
{"formula": "Ba2AgSb", "space_group": "Fm-3m", "property": "point defect", "of": {"defect": "Ge on Sb's site"}, "method": {"name": "r²SCAN+rVV10 supercell at one k-point, searched from several starting structures in PBEsol, corrected for its size, and set against HSE06's band edges", "program": "VASP 6.6.1, with our DFT code for the band edges and the permittivity, and pydefect 0.10.1 for the correction", "known_error": "Twenty-four acceptors' levels were 0.26 eV from measured ones on average, and mostly too deep; formation energies were 0.5 eV off for Schottky and Frenkel pairs, nearly all in halides, and a like calculation of neutral oxygen vacancies was 0.8 eV off."}, "notes": ["Charges from +1 to −1 were calculated, in a supercell of 48 atoms whose images lie 11.7 Å apart. There, at one mean-value k-point, away from Γ, VASP relaxed eight defect structures with PBEsol, and then, with r²SCAN+rVV10, the best at each charge that the defect held. A relaxation stops, often at its first step in the second functional, once it is predicted to gain under 4 meV more in the first or 8 meV in the second, and that gain is counted. One that runs out of steps may have up to 50 meV left. The size correction (after Kumagai and Oba) uses a static permittivity of 34.", "Only the nearest neighbours are listed, so longer bonds may be left out."], "caution": "Some of these results are doubtful; see the notes after them.", "structure": {"cell": {"a": 8.259}, "sites": [["Ba", "8c", 0.25, 0.25, 0.25], ["Ag", "4a", 0, 0, 0], ["Sb", "4b", 0.5, 0.5, 0.5]], "relaxed_in": "r²SCAN+rVV10", "starting_structure": "a calculated one from the Alexandria database"}, "values": {"host_band_gap_eV": 0.48, "stable_charges": [0, -1], "transition_levels": [{"charges": "0/-1", "above_valence_band_eV": 0.0, "below_conduction_band_eV": 0.47, "kind": "shallow acceptor"}], "formation_energy_with_fermi_level_at_valence_band_top_eV": {"0": 0.56, "-1": 0.56}, "formation_energy_with_fermi_level_in_mid_gap_eV": 0.32, "growth_for_these_energies": {"favours_the_defect": "most", "chemical_potentials_from_elements_at_0_K_eV": {"Ge": -0.83, "Sb": -2.18}, "in_equilibrium_with": ["the phases into which the crystal would decompose, in its place", "solid BaAg₂ from the Materials Project", "solid BaAg₅ from the Materials Project", "solid Ba₃Sb₂ from our own calculations", "solid Ba₅GeSb₂ (structure by analogy)"]}}, "ground_state": {"method": "r²SCAN+rVV10", "program": "our DFT code", "energy_above_hull_meV_per_atom": 48, "magnetic_order": "none"}, "notes_on_the_results": {"notes": ["Aligned by the mean electrostatic potential, HSE06's valence-band top lies 0.02 eV below r²SCAN+rVV10's, and its conduction-band bottom 0.09 eV above r²SCAN+rVV10's, whose gap is 0.36 eV with the supercell's settings. These values leave out spin–orbit coupling, which hardly changes the ground state's gap. Unless it is said below, a deep level stays put while those edges move, so its depth changes by that edge's shift.", "The level (0/−1) is shallow: no deeper state of its hole was found by a search that began in PBEsol, and a hydrogen-like model with a calculated band mass of 0.22 free-electron masses binds it by under 0.01 eV.", "At a charge of −1, it has 8 Ba at 3.48 to 3.52 Å and 6 Ag at 4.10 Å, where Sb had 8 Ba at 3.58 Å and 6 Ag at 4.13 Å.", "These energies put the crystal 48 meV per atom above its competing phases of other formulas, so it is taken as level with them, which narrows the chemical potentials' range or fixes them.", "The remaining notes are on the crystal's structure and ground state.", "In r²SCAN+rVV10, a gap as narrow as this crystal's is often half the real one, or less."]}, "run_times": {"this_property": ["Our DFT code, r²SCAN single point, 2 runs (4 atoms): 5 s (4×4×4 k-mesh) and 6 s (7×7×7 k-mesh) on 4 vCPUs (AMD EPYC).", "Our DFT code, r²SCAN single point with band energies, 4 runs (4 atoms, 6×6×6 k-mesh): from 5 s (bands at 7 k-points) to 8 s (bands at 49 k-points) on 4 vCPUs (AMD EPYC), summing to 26 s.", "Our DFT code, HSE06 single point with band energies (4 atoms, 5×5×5 k-mesh, bands at 5 k-points): 57 s on 16 vCPUs (AMD EPYC).", "Our DFT code, r²SCAN single point with band energies (4 atoms, 5×5×5 k-mesh, bands at 4 k-points): 5 s on 4 vCPUs (Intel Xeon).", "Our DFT code, r²SCAN DFPT Γ-point phonons, permittivity and Born charges with their ground state (4 atoms, 6×6×6 k-mesh, 9×9×9 k-mesh for the density and further k-points of its own for the field's response): 98 s on 4 vCPUs (Intel Xeon).", "pydefect, finite-size charge corrections, 7 runs: 2 to 4 s each on 4 vCPUs (AMD EPYC), summing to 16 s.", "Its runs, timed or not, include those on the perfect crystal, and any on an element, but not those behind its hull of competing phases."]}}